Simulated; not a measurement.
{"formula": "Ba2Pd4As3P", "space_group": "P-4m2", "property": "relaxed structure and formation energy", "method": {"name": "r²SCAN", "program": "dft", "known_error": "On compounds other than oxides and halides in our tests, it missed measured formation enthalpies by 0.06 eV per atom and volumes by 1.6% on average. Its competing phases and elements may have used any of our builds. Put on one zero, their energies agreed within 0.13 meV per atom in nine of ten, but about one magnetic run in fifty ended in another state."}, "notes": ["A learned potential took the relaxation's first steps, and DFT finished it. No distortion of lower symmetry was looked for, except any that an order of spins or orbitals brings, so the crystal may be unstable against one.", "The hull is built from a list of measured and predicted phases of these elements, in the same method. Most of those were relaxed by a learned potential and then loosely by DFT, which in a few left the potential's cell as it was.", "In our tests the cohesive energies of 22 transition metals missed by 0.4 eV per atom on average, and a compound carries its elements' errors in proportion.", "The states at the Fermi level are averaged over about 0.1 eV.", "A label such as Pd1 counts that element's sites, in the structure's order.", "Our list of phases has no other structure of this formula, so none was compared."], "structure": {"cell": {"a": 4.523, "c": 10.165}, "sites": [["Ba", "2g", 0, 0.5, 0.2545], ["Pd", "1a", 0, 0, 0], ["Pd", "1b", 0.5, 0.5, 0], ["Pd", "2g", 0, 0.5, 0.6064], ["As", "1c", 0.5, 0.5, 0.5], ["As", "2g", 0, 0.5, 0.874], ["P", "1d", 0, 0, 0.5]], "relaxed_in": "r²SCAN", "before_relaxation": {"source": "a calculated one from the Alexandria database", "space_group": "P-4m2", "cell": {"a": 4.555, "c": 10.204}, "sites": [["Ba", "2g", 0, 0.5, 0.2559], ["Pd", "1a", 0, 0, 0], ["Pd", "1b", 0.5, 0.5, 0], ["Pd", "2g", 0, 0.5, 0.6074], ["As", "1c", 0.5, 0.5, 0.5], ["As", "2g", 0, 0.5, 0.8725], ["P", "1d", 0, 0, 0.5]]}}, "values": {"formation_energy_eV_per_atom": -0.831, "energy_above_hull_meV_per_atom": 34, "cohesive_energy_eV_per_atom": 4.08, "band_gap_eV": 0.0, "states_at_fermi_level_per_eV_per_atom": 0.56, "unenhanced_sommerfeld_coefficient_mJ_per_K2_per_mol_of_atoms": 1.32, "density_g_per_cm3": 7.64, "volume_Å3_per_atom": 20.79, "magnetic_order": "none", "dimensions_of_bonding": 3, "is_polar": false, "nearest_neighbours_Å": {"Pd–As": 2.51, "Pd–P": 2.51, "Ba–As": 3.37}, "neighbours": {"Ba": "6 As (2 at 3.37 and 4 at 3.45 Å), 2 P at 3.37 Å and 9 Pd (4 at 3.44, 4 at 3.50 and 1 at 3.58 Å) [1 more As at 3.87 Å]", "Pd1 and Pd2": "4 As at 2.60 Å and 4 Pd at 3.20 Å [PdAs₄ tetrahedron, angles 104 to 121°]", "Pd3": "3 As (2 at 2.51 and 1 at 2.72 Å) and 2 P at 2.51 Å [distorted PdAs₃P₂ square pyramid]", "As1": "4 Pd at 2.51 Å and 4 Ba at 3.37 Å", "As2": "5 Pd (4 at 2.60 and 1 at 2.72 Å) and 4 Ba at 3.45 Å", "P": "4 Pd at 2.51 Å and 4 Ba at 3.37 Å"}, "lowest_mixture_of_other_formulas": [{"formula": "BaPd2As2", "space_group": "I4/mmm", "share_of_atoms": 0.75, "formation_energy_eV_per_atom": -0.852, "structure_is_from": "the Materials Project"}, {"formula": "BaPd2P2", "space_group": "P4/mmm", "share_of_atoms": 0.25, "formation_energy_eV_per_atom": -0.903, "structure_is_from": "the Materials Project"}], "energy_above_that_mixture_meV_per_atom": 34}, "notes_on_the_results": {"notes": ["Through its 6 As and 2 P, Ba shares faces with 4 Ba and 5 Pd, edges with 4 Ba and 4 Pd, and corners with 4 Ba and 12 Pd. Through their 4 As, Pd1 and Pd2 each share edges with 4 Ba and 4 Pd, and corners with 8 Ba and 8 Pd (Pd–As–Pd 120 to 121°). Through its 3 As and 2 P, Pd3 shares faces with 5 Ba, edges with 4 Pd, and corners with 4 Ba and 8 Pd (Pd–As/P–Pd 120 to 129°).", "The formation energy is relative to bcc Ba, fcc Pd (ferromagnetic in r²SCAN, unlike the real metal; the moments lower that metal by about 10 meV per Pd atom), black As (not its usual form) and black P (measured enthalpies usually start from red P or else from white P, which lies higher).", "No lower state came from starting with parallel or opposed spins."]}, "run_times": {"relaxation_and_ground_state": ["The learned potential PET-MAD, first guess at the structure, which DFT may not use (10 atoms): 10 s on 4 vCPUs (AMD EPYC).", "r²SCAN single point, 12 runs (10 atoms): from 15 s (192 k-points, light settings) to 41 s (192 k-points, spin-polarised, light settings) on 4 vCPUs (AMD EPYC), summing to 4.9 min.", "r²SCAN single point, 2 runs (20 atoms, spin-polarised, light settings): 21 s (98 k-points) and 35 s (128 k-points) on 16 vCPUs (AMD EPYC).", "r²SCAN relaxation (10 atoms, 192 k-points, 5 steps): 13 s on 16 vCPUs (AMD EPYC).", "r²SCAN single point with band energies (10 atoms, 216 k-points, bands at 121 k-points): 19 s on 16 vCPUs (AMD EPYC).", "Together these used 44 vCPU-minutes."]}}